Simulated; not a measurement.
{"formula": "ScRhIr2B2", "space_group": "Cmmm", "property": "magnetic ground state among collinear orders", "method": {"name": "r²SCAN", "program": "dft", "known_error": "On metals with no moment on V to Ni or in an f shell in our tests, it told rightly whether a magnet has a net moment or is an antiferromagnet in 4 of 7, gave moments to 7 of 18 that have no magnetic order, and made weak magnets' moments several times too large. Its competing phases and elements may have used one too. Put on one zero, their energies agreed within 0.13 meV per atom in nine of ten, but about one magnetic run in fifty ended in another state."}, "notes": ["The moments are spins alone, and a site's is that within a sphere whose radius is about 0.4 of its atom's shortest bond.", "The values with spin–orbit coupling rest on a further run, with no atom moved and the spins started along c. All the others leave it out.", "r²SCAN can give a metal moments that are too large, or that the real one lacks, and can choose the wrong order."], "caution": "Some of these results are doubtful; see the notes after them.", "structure": {"cell": {"a": 5.528, "b": 9.498, "c": 2.912}, "sites": [["Sc", "2a", 0, 0, 0], ["Rh", "2c", 0.5, 0, 0.5], ["Ir", "4f", 0.25, 0.25, 0.5], ["B", "4i", 0, 0.3341, 0]], "relaxed_in": "r²SCAN", "starting_structure": "a calculated one, made by putting other elements into a structure from the Materials Project or the Crystallography Open Database and relaxing it with the learned potential PET-OMat"}, "values": {"magnetic_order": "antiferromagnetic", "kind_of_order_is_decided_in_this_method": false, "net_moment_μB_per_formula_unit": 0.0, "site_moments_μB": {"Sc": [0.22, -0.22]}, "with_spin_orbit": {"sizes_of_spin_moments_μB": {"Sc": 0.25}}, "without_it_on_the_same_k_points": {"sizes_of_spin_moments_μB": {"Sc": 0.25}}, "list_of_orders": [{"order": "the ground state's order (spins opposed in all of the Sc–Sc pairs at 5.49 Å and none at 5.52 Å)", "energy_meV_per_magnetic_atom": -0.7}, {"order": "spins opposed in half of the Sc–Sc pairs at 5.49 Å and all at 5.52 Å", "energy_meV_per_magnetic_atom": -0.7}, {"order": "parallel spins", "energy_meV_per_magnetic_atom": 0}, {"order": "no moments", "energy_meV_per_magnetic_atom": 29}]}, "ground_state": {"method": "r²SCAN", "program": "dft", "energy_above_hull_meV_per_atom": 63}, "notes_on_the_results": {"notes": ["By their coarse meshes of k-points, the list's energies can be several meV off.", "The magnetic order is undecided, since the lowest states are too close to rank with confidence. The values are for one of them. Spins are parallel out to 2.91 Å, and opposed in all of the Sc–Sc pairs at 5.49 Å and in none at 5.53 Å. The spins form alternating (010) layers, 4.7 Å apart.", "This is the lowest state found from seven collinear starts. The list's distances and energies, per Sc, are from rougher runs with fewer k-points, on the structure relaxed from parallel spins. With the two compared states relaxed and with the full k-points, this state lies 1.0 meV per Sc below parallel spins."]}}